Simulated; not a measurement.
{"formula": "Ti2PdCu", "space_group": "Pmmm", "property": "magnetic ground state among collinear orders", "method": {"name": "r²SCAN", "program": "dft", "known_error": "On metals with no moment on V to Ni or in an f shell in our tests, it told rightly whether a magnet has a net moment or is an antiferromagnet in 4 of 7, gave moments to 7 of 18 that have no magnetic order, and made weak magnets' moments several times too large. Its competing phases and elements may have used any of our builds. Put on one zero, their energies agreed within 0.13 meV per atom in nine of ten, but about one magnetic run in fifty ended in another state."}, "notes": ["The moments are spins alone, and a site's is that within a sphere whose radius is about 0.4 of its atom's shortest bond.", "r²SCAN can give a metal moments that are too large, or that the real one lacks, and can choose the wrong order."], "caution": "Some of these results are doubtful; see the notes after them.", "values": {"magnetic_order": "antiferromagnetic", "kind_of_order_is_decided_in_this_method": true, "net_moment_μB_per_formula_unit": 0.0, "site_moments_μB": {"Ti": [0.66, -0.66]}, "list_of_orders": [{"order": "the ground state's order (spins opposed in none of the Ti–Ti pairs at 2.67 Å, all at 2.87 Å, all at 3.83 Å and none at 3.86 Å)", "energy_meV_per_magnetic_atom": -4.7}, {"order": "spins opposed in none of the Ti–Ti pairs at 2.67 Å, none at 2.87 Å, half at 3.83 Å and none at 3.86 Å", "energy_meV_per_magnetic_atom": -4.4}, {"order": "spins opposed in none of the Ti–Ti pairs at 2.67 Å, all at 2.87 Å, none at 3.83 Å and none at 3.86 Å", "energy_meV_per_magnetic_atom": -3.8}, {"order": "spins opposed in none of the Ti–Ti pairs at 2.67 Å, none at 2.87 Å, all at 3.83 Å and none at 3.86 Å", "energy_meV_per_magnetic_atom": -1.2}, {"order": "parallel spins", "energy_meV_per_magnetic_atom": 0}, {"order": "spins opposed in all of the Ti–Ti pairs at 2.67 Å, none at 2.87 Å, all at 3.83 Å and all at 3.86 Å", "energy_meV_per_magnetic_atom": 28}]}, "structure": {"cell": {"a": 2.804, "b": 3.839, "c": 5.497}, "sites": [["Ti", "2q", 0, 0, 0.2608], ["Pd", "1f", 0.5, 0.5, 0], ["Cu", "1h", 0.5, 0.5, 0.5]], "relaxed_in": "r²SCAN", "starting_structure": "a calculated one from the Alexandria database"}, "ground_state": {"method": "r²SCAN", "program": "dft", "energy_above_hull_meV_per_atom": 65}, "notes_on_the_results": {"notes": ["By their coarse meshes of k-points, the list's energies can be several meV off.", "Spins are parallel out to 2.80 Å, and opposed in all of the Ti–Ti pairs at 2.87 Å and in half at 3.84 Å. The spins form (011) layers 1.6 Å apart, two up and two down.", "This is the lowest state found from 18 collinear starts. The list's distances and energies, per Ti, are from rougher runs with fewer k-points, on the structure relaxed from parallel spins. With the two compared states relaxed and with the full k-points, this state lies 7.3 meV per Ti below parallel spins. The list leaves out further states, from +29 up."]}}